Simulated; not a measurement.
{"series": "CH2C(C)O* → CH2CO* + C*, on the clean faces of conductors", "what_changes": "the face", "about": "These values are gathered from the members' own records, and the series may have further members that aren't given here. A pair of members is compared in the methods that have both. The methods disagree on it if two put it in opposite orders, each by more than any stated margin, and it's otherwise too close to tell if one is within that margin. Signs are counted likewise. A percentage is null where the mean size is within the margin. Agreement between methods doesn't show that they're right.", "quantities": [{"quantity": "the reaction's energy, in eV", "methods_and_checks": ["Plane-wave PAW DFT. rev-vdW-DF2 made the structures and vibrations, from starts that learned potentials proposed, and r²SCAN+rVV10, optB88-vdW and RPBE are single points on those structures. optB88-vdW is close kin to rev-vdW-DF2, so their agreement shows little, and RPBE has no dispersion, so it binds large fragments too weakly. A star marks what is adsorbed. Each fragment is alone in its cell on a clean face, where a film that grows is crowded and rough. Energies are electronic, with no zero-point energy unless they say so. Against 9 binding energies of H, O and small molecules on Ru, Rh and Ir, derived from measurements, the mean absolute error was 0.33 eV (29% of the mean size) in rev-vdW-DF2, 0.49 (43%) in r²SCAN+rVV10, 0.33 (29%) in optB88-vdW and 0.29 (25%) in RPBE. In rev-vdW-DF2, all of them were too strong. RPBE's error is mostly that of NH₃ and two alkanes, which it binds too weakly or not at all. In rev-vdW-DF2, 7 differences between them of over 0.2 eV (0.61 on average) were 25% off, and 100% had the right sign. So rev-vdW-DF2 missed our pass mark (0.2 eV and 25%, with differences under 50% off and 85% right in sign). Trends between faces are barely tested. No measured case had a halogen, a precursor or a large ligand, or was on Mo or a compound."], "members": [{"member": "Pt(111)", "rev-vdW-DF2": -0.34, "r²SCAN+rVV10": -0.52, "optB88-vdW": -0.31, "RPBE": -0.22}, {"member": "Rh(111)", "rev-vdW-DF2": -0.29, "r²SCAN+rVV10": -0.39, "optB88-vdW": -0.27, "RPBE": -0.27}, {"member": "Ru(10-15)", "rev-vdW-DF2": 0.56, "r²SCAN+rVV10": 0.49, "optB88-vdW": 0.64, "RPBE": 0.72}], "agreement": {"margin": 0.05, "all methods but RPBE": {"on_each_member's_sign": {"agree": 3, "disagree": 0}, "on_each_pair's_order": {"agree": 2, "disagree": 0, "too_close_to_tell": 1}}, "all methods": {"on_each_member's_sign": {"agree": 3, "disagree": 0}, "on_each_pair's_order": {"agree": 2, "disagree": 0, "too_close_to_tell": 1}}, "r²SCAN+rVV10 against rev-vdW-DF2": {"on_each_member's_sign": {"agree": 3, "disagree": 0}, "on_each_pair's_order": {"agree": 2, "disagree": 0, "too_close_to_tell": 1}, "mean_difference": -0.117, "mean_absolute_difference_as_percent_of_the_mean_size": 29.4, "mean_absolute_difference_in_changes_between_members_as_percent_of_their_mean_size": 12.2}, "optB88-vdW against rev-vdW-DF2": {"on_each_member's_sign": {"agree": 3, "disagree": 0}, "on_each_pair's_order": {"agree": 2, "disagree": 0, "too_close_to_tell": 1}, "mean_difference": 0.0433, "mean_absolute_difference_as_percent_of_the_mean_size": 10.9, "mean_absolute_difference_in_changes_between_members_as_percent_of_their_mean_size": 6.7}, "RPBE against rev-vdW-DF2": {"on_each_member's_sign": {"agree": 3, "disagree": 0}, "on_each_pair's_order": {"agree": 2, "disagree": 0, "too_close_to_tell": 1}, "mean_difference": 0.1, "mean_absolute_difference_as_percent_of_the_mean_size": 25.2, "mean_absolute_difference_in_changes_between_members_as_percent_of_their_mean_size": 15.6}}}, {"quantity": "the barrier, as the rise from the reactants to the highest of them, the top and the products, in eV", "methods_and_checks": ["Plane-wave PAW DFT. rev-vdW-DF2 made the structures and vibrations, from starts that learned potentials proposed, and r²SCAN+rVV10, optB88-vdW and RPBE are single points on those structures. optB88-vdW is close kin to rev-vdW-DF2, so their agreement shows little, and RPBE has no dispersion, so it binds large fragments too weakly. A star marks what is adsorbed. Each fragment is alone in its cell on a clean face, where a film that grows is crowded and rough. Energies are electronic, with no zero-point energy unless they say so. Against 15 barriers of small molecules on Ru, Rh, Ir and NiAl, derived from measurements (three are those of functionals that match molecular beams, one of them RPBE), the mean absolute error was 0.41 eV (46% of the mean size) in rev-vdW-DF2, 0.50 (55%) in r²SCAN+rVV10, 0.35 (39%) in optB88-vdW and 0.16 (18%) in RPBE. On average rev-vdW-DF2 put the 7 from the gas 0.56 eV (77%) too low, the 5 splittings on the surface 0.29 eV (31%) too low and the 3 recombinations 0.28 eV (22%) too high. In rev-vdW-DF2, 29 differences between them of over 0.2 eV (0.87 on average) were 58% off, and 86% had the right sign. So rev-vdW-DF2 missed our pass mark (0.2 eV and 25%, with differences under 50% off and 85% right in sign). RPBE met it. Trends between faces are barely tested. No measured case had a halogen, a precursor or a large ligand, or was on Mo or a silicide."], "members": [{"member": "Pt(111)", "rev-vdW-DF2": 0.68, "r²SCAN+rVV10": 0.62, "optB88-vdW": 0.73, "RPBE": 0.82}, {"member": "Rh(111)", "rev-vdW-DF2": 0.55, "r²SCAN+rVV10": 0.65, "optB88-vdW": 0.54, "RPBE": 0.39}, {"member": "Ru(10-15)", "rev-vdW-DF2": 1.49, "r²SCAN+rVV10": 1.52, "optB88-vdW": 1.48, "RPBE": 1.39}], "agreement": {"margin": 0.05, "all methods but RPBE": {"on_each_member's_sign": {"agree": 3, "disagree": 0}, "on_each_pair's_order": {"agree": 2, "disagree": 0, "too_close_to_tell": 1}}, "all methods": {"on_each_member's_sign": {"agree": 3, "disagree": 0}, "on_each_pair's_order": {"agree": 2, "disagree": 0, "too_close_to_tell": 1}}, "r²SCAN+rVV10 against rev-vdW-DF2": {"on_each_member's_sign": {"agree": 3, "disagree": 0}, "on_each_pair's_order": {"agree": 2, "disagree": 0, "too_close_to_tell": 1}, "mean_difference": 0.0233, "mean_absolute_difference_as_percent_of_the_mean_size": 7.0, "mean_absolute_difference_in_changes_between_members_as_percent_of_their_mean_size": 17.0}, "optB88-vdW against rev-vdW-DF2": {"on_each_member's_sign": {"agree": 3, "disagree": 0}, "on_each_pair's_order": {"agree": 3, "disagree": 0}, "mean_difference": 0.01, "mean_absolute_difference_as_percent_of_the_mean_size": 2.6, "mean_absolute_difference_in_changes_between_members_as_percent_of_their_mean_size": 6.4}, "RPBE against rev-vdW-DF2": {"on_each_member's_sign": {"agree": 3, "disagree": 0}, "on_each_pair's_order": {"agree": 3, "disagree": 0}, "mean_difference": -0.04, "mean_absolute_difference_as_percent_of_the_mean_size": 14.7, "mean_absolute_difference_in_changes_between_members_as_percent_of_their_mean_size": 31.9}}}]}